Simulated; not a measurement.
{"formula": "Rb3Sb", "space_group": "P6_3/mmc", "property": "point defect", "of": {"defect": "interstitial H"}, "method": {"name": "r²SCAN+rVV10 supercell at one k-point, searched from several starting structures in PBEsol, corrected for its size, and set against HSE06's band edges", "program": "VASP 6.6.1, with our DFT code for the band edges and the permittivity, and pydefect 0.10.1 for the correction", "known_error": "Hydrogen's levels were 0.07 eV from measured ones on average in eight semiconductors; formation energies were 0.5 eV off for Schottky and Frenkel pairs, nearly all in halides, and a like calculation of neutral oxygen vacancies was 0.8 eV off."}, "notes": ["Charges from +1 to −1 were calculated, in a supercell of 48 atoms whose images lie 10.9 Å apart. There, at one mean-value k-point, away from Γ, VASP relaxed eleven defect structures with PBEsol, and then, with r²SCAN+rVV10, the best at each charge that the defect held. A relaxation stops, often at its first step in the second functional, once it is predicted to gain under 4 meV more in the first or 8 meV in the second, and that gain is counted. One that runs out of steps may have up to 50 meV left. The size correction (after Kumagai and Oba) uses a static permittivity of 9.8 to 15.9 by axis.", "H₂ is taken as no richer than at 1000 K and 1 bar, and all else is at 0 K."], "caution": "Some of these results are doubtful; see the notes after them.", "structure": {"cell": {"a": 6.306, "c": 11.124}, "sites": [["Rb", "2b", 0, 0, 0.25], ["Rb", "4f", "1/3", "2/3", 0.5837], ["Sb", "2c", "1/3", "2/3", 0.25]], "relaxed_in": "r²SCAN+rVV10", "starting_structure": "a calculated one from the Materials Project"}, "values": {"host_band_gap_eV": 0.65, "stable_charges": [1, -1], "further_charges_may_be_stable": true, "transition_levels": [{"charges": "+1/-1", "above_valence_band_eV": 0.55, "below_conduction_band_eV": 0.1}], "formation_energy_with_fermi_level_at_valence_band_top_eV": {"+1": 0.44, "-1": 1.54}, "formation_energy_with_fermi_level_in_mid_gap_eV": 0.77, "growth_for_these_energies": {"favours_the_defect": "most", "chemical_potentials_from_elements_at_0_K_eV": {"H": -0.71}, "in_equilibrium_with": ["H₂ gas at 1000 K and 1 bar"]}}, "ground_state": {"method": "r²SCAN+rVV10", "program": "our DFT code", "energy_above_hull_meV_per_atom": 0, "magnetic_order": "none"}, "notes_on_the_results": {"notes": ["Aligned by the mean electrostatic potential, HSE06's valence-band top lies 0.20 eV below r²SCAN+rVV10's, and its conduction-band bottom 0.05 eV above r²SCAN+rVV10's, whose gap is 0.40 eV with the supercell's settings. These values leave out spin–orbit coupling, which narrows the ground state's gap by 0.03 eV. Unless it is said below, a deep level stays put while those edges move, so its depth changes by that edge's shift.", "The level (+1/−1) takes more than one electron at once, but there the charge 0 lies 0.08 eV higher by a hydrogen-like estimate, so near that a negative U isn't shown.", "At a charge of +1, it has 1 Sb at 1.76 Å. At a charge of −1, it has 5 Rb at 2.73 to 3.04 Å.", "At a charge of −1 at least one starting structure didn't settle, or rearranged the whole cell, and is left out.", "The level (+1/−1) lies so near the conduction-band bottom that the charge −1 may not be stable. Only its likeliest places were calculated, so a lower one may have been missed. Only the nearest neighbours are listed, so longer bonds may be left out.", "Another form of this crystal is 3 meV per atom lower, so this one may be unstable to a distortion that this supercell can't hold.", "The remaining notes are on the crystal's structure and ground state.", "In r²SCAN+rVV10, a gap as narrow as this crystal's is often half the real one, or less."]}, "run_times": {"this_property": ["Our DFT code, r²SCAN single point, 2 runs (8 atoms): 7 s (32 k-points) and 16 s (144 k-points) on 4 vCPUs (AMD EPYC).", "Our DFT code, r²SCAN single point with band energies, 2 runs (8 atoms, 75 k-points): 15 s (bands at 39 k-points) and 23 s (bands at 56 k-points) on 4 vCPUs (AMD EPYC).", "Our DFT code, HSE06 single point with band energies (8 atoms, 75 k-points, bands at 3 k-points): 1.8 min on 16 vCPUs (AMD EPYC).", "Our DFT code, r²SCAN single point with band energies (8 atoms, 75 k-points, bands at 4 k-points): 8 s on 4 vCPUs (AMD EPYC).", "Our DFT code, r²SCAN DFPT Γ-point phonons, permittivity and Born charges with their ground state (8 atoms, 144 k-points, further k-points of its own for the field's response): 70 s on 16 vCPUs (AMD EPYC).", "Our DFT code, r²SCAN DFPT Γ-point phonons with their ground state (8 atoms, 600 k-points): 84 s on 16 vCPUs (AMD EPYC).", "pydefect, finite-size charge corrections, 11 runs: 2 to 3 s each on 4 vCPUs (Intel Xeon), summing to 23 s.", "Its runs, timed or not, include those on the perfect crystal, and any on an element, but not those behind its hull of competing phases."]}}